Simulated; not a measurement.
{"formula": "NiGe2", "space_group": "C2/m", "property": "optical response and colour of a metal", "method": {"name": "r²SCAN", "program": "dft", "known_error": "In our tests on 21 metals, its reflectance near 633 nm missed the measured one by 4 percentage points in the median, but by 19 to 28 in copper, TiN and AuAl₂, and in an earlier test by 38 in VN."}, "notes": ["The spectrum is that of independent particles, without local fields or spin–orbit coupling. The free electrons' damping isn't calculated, but taken as 0.1 eV. The transitions between bands are smeared by 0.1 eV, and their lifetimes, which would smooth peaks and dips, are left out.", "A reflectance is a flat surface's at normal incidence, and the colour is that of its mirror reflection in daylight. They and ε are means over polarisations. The film is free-standing and has that mean ε, and the sunlight is AM1.5G. The sphere is far smaller than the wavelength, and a value for a range is a mean over photon energy. The dip is the lowest clear local minimum from 390 to 750 nm, and its place is only rough.", "The lowest plasmon is taken as the first energy at which ε₁ rises through zero with an ε₂ under 2, or under 5 if that zero is sharp. The strongest peak of energy loss can lie far higher. Over 8 eV ε₁ often grazes zero, so the plasmon can be many eV wide, and another zero could have counted. Its energy hasn't been tested against measurement."], "caution": "The crystal's structure or ground state is in some doubt; see the notes after the results.", "values": {"unscreened_plasma_energy_of_free_electrons_eV": 5.07, "least_unscreened_plasma_energy_over_polarisations_eV": 3.56, "polarisation_of_plasmon_and_onset": "in the direction in which the crystal conducts best", "lowest_plasmon_eV": 18.2, "interband_onset_eV": null, "reflectance_percent": {"450 nm": 56, "550 nm": 59, "633 nm": 63, "650 nm": 63}, "permittivity_at_633_nm": {"ε1": -1.9, "ε2": 34}, "dip_in_reflectance": {"wavelength_nm": 400, "reflectance_percent": 55}, "interband_ε2": {"0.5 eV": 51, "0.75 eV": 40, "1 eV": 36, "1.25 eV": 35, "1.5 eV": 33, "2 eV": 32, "3 eV": 21, "5 eV": 11}, "plasmonic_quality_−ε1/ε2_at_633_nm": 0.05, "colour_CIELAB": {"L*": 81, "a*": 2, "b*": 3, "C*": 4}, "sunlight_absorbed_by_an_opaque_piece_percent": 38, "daylight_through_a_10_nm_film_percent": 16, "width_of_hyperbolic_range_eV": 0.0, "absorption_of_a_small_sphere_in_water_um2_per_um3": {"400 to 700 nm": 10, "700 to 1350 nm": 3.9}, "mean_interband_ε2_from_800_to_2500_nm": 38}, "structure": {"cell": {"a": 8.309, "b": 3.66, "c": 6.964, "beta": 121.78}, "sites": [["Ni", "4i", 0.1538, 0, 0.1923], ["Ge", "4i", 0.171, 0, 0.5603], ["Ge", "4i", 0.4057, 0, 0.1047]], "relaxed_in": "r²SCAN", "starting_structure": "a calculated one from the Alexandria database"}, "ground_state": {"method": "r²SCAN", "program": "dft", "energy_above_hull_meV_per_atom": 150, "magnetic_order": "none"}, "notes_on_the_results": {"notes": ["The free electrons' plasma energy is 5.07 eV (6.0 along b, 5.3 at 13° from a and 3.6 at 19° from c). The plasmon is given for light polarised in the direction in which the crystal conducts best. That polarisation's ε₁ first rises through zero at 1.34 eV, but with an ε₂ of 25 that is too damped to count as a plasmon. The lowest zero that is sharp, or has little loss, is the plasmon at 18.20 eV.", "For light polarised in the direction in which the crystal conducts best, the ε₂ of the transitions between bands is already over 1 at 0.3 eV, the lowest energy that is looked at, so no onset is given. A clear window, in which it stays under 1 just above the plasmon, is looked for only where the plasmon lies under 5 eV.", "At 633 nm, by axis, ε is −8.6 + 36i at 15° from a, −0.40 + 32i along b and 3.4 + 35i at 17° from c. Depending on the polarisation, the reflectance runs from 61 to 66%, a contrast of 4 points by the unrounded values.", "The absorption of a small sphere of it in water has no strong, clear peak between 0.5 and 5 eV, but rises to 43 μm² per μm³ by 5 eV. The sphere's plasmon needs ε₁ near −3.5 and a small ε₂.", "From 0.52 eV to 2.19 eV, ε₁ is negative for one polarisation and positive for another, and that is the widest of several such stretches. But to count as hyperbolic it has to be larger in size than ε₂ in both, and no such range is 0.05 eV wide. Within that stretch it comes nearest at 1.03 eV, where ε is −12 + 30i along b and 15 + 38i along c.", "The remaining notes are on the crystal's structure and ground state.", "Another structure of this formula, one built by analogy with a form of NiSi₂, in space group Fm-3m, lies 87 meV per atom below the crystal.", "Another structure of this formula, one from the Materials Project in space group Cmce, lies 61 meV per atom below the crystal."]}, "run_times": {"this_property": ["r²SCAN single point with independent-particle optics (6 atoms, 720 k-points, 360-point k-mesh for the optics, 86 bands, k·p interpolation between the k-points): 90 s on 4 vCPUs (AMD EPYC)."]}}